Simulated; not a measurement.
{"formula": "C6H18N2O10Te2V2", "space_group": "P2_1/c", "property": "magnetic ground state among collinear orders", "method": {"name": "r²SCAN+U+rVV10 (U = 1 eV on V)", "program": "dft", "known_error": "On oxides and halides with a U in our tests, it told rightly whether a magnet has a net moment or is an antiferromagnet in 158 of 184, missed measured ordered moments by 0.3 μB on average, and gave an order to 10 of 11 that really have none. Its competing phases and elements may have used any of our builds. Put on one zero, their energies agreed within 0.13 meV per atom in nine of ten, but about one magnetic run in fifty ended in another state."}, "notes": ["The values leave out spin–orbit coupling.", "Another structure of this formula may hold other molecules, as an isomer does, and then isn't a form of the same compound.", "In our tests on oxides, the gap in r²SCAN with a U missed measured ones by 0.5 eV on average, and was about as often too wide as too narrow."], "values": {"magnetic_order": "none", "kind_of_order_is_decided_in_this_method": true, "net_moment_μB_per_formula_unit": 0.0}, "structure": {"cell": {"a": 13.027, "b": 5.136, "c": 11.153, "beta": 92.46}, "sites": [["N", "4e", 0.2319, 0.2476, 0.3491], ["H", "4e", 0.0265, 0.6593, 0.1361], ["H", "4e", 0.0412, 0.0825, 0.8008], ["H", "4e", 0.0492, 0.2334, 0.0663], ["H", "4e", 0.117, 0.5277, 0.5079], ["H", "4e", 0.1272, -0.0158, 0.2738], ["H", "4e", 0.1465, 0.5389, 0.9321], ["H", "4e", 0.2256, 0.1228, 0.778], ["H", "4e", 0.2541, 0.1567, 0.9275], ["H", "4e", 0.289, 0.1155, 0.33], ["V", "4e", 0.3352, 0.6652, 0.123], ["C", "4e", 0.0444, 0.2265, 0.8736], ["C", "4e", 0.0465, 0.0878, 0.9943], ["C", "4e", 0.1352, 0.0956, 0.357], ["O", "4e", 0.2246, 0.5167, 0.1277], ["O", "4e", 0.3245, 0.5623, 0.5445], ["O", "4e", 0.34, 0.688, 0.7818], ["O", "4e", 0.3982, 0.0185, 0.4902], ["O", "4e", 0.4625, 0.5101, 0.2023], ["Te", "4e", 0.4595, 0.7323, 0.8847]], "relaxed_in": "r²SCAN+U+rVV10 (U = 1 eV on V)", "starting_structure": "a measured one from the Crystallography Open Database"}, "ground_state": {"method": "r²SCAN+U+rVV10", "program": "dft", "energy_above_hull_meV_per_atom": 162}, "notes_on_the_results": {"notes": ["Another structure of this formula, a measured one (COD 4507748) in space group P2_1/c too but with its atoms arranged differently, lies 45 meV per atom above the crystal.", "No moments survive from a start with parallel spins."]}}